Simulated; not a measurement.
{"formula": "CrN", "space_group": "Fm-3m", "property": "the elastic constants, and the bulk, shear and Young's moduli", "method": {"name": "small strains, starting from the crystal as relaxed in r²SCAN+rVV10", "program": "our DFT code", "run_in": "r²SCAN+rVV10", "as_run": ["Our DFT code strained the relaxed crystal, in r²SCAN+rVV10."], "in_general": "The cell is strained slightly along each independent direction, its atoms are relaxed, and the elastic constants are read from the stresses, in the ground state's own method and magnetic order. The moduli are Hill's means for a dense polycrystal at 0 K. They say how a perfect crystal gives at first, and nothing of when it yields or breaks. Our DFT code, VASP or ABINIT gives the forces and stresses, and our own scripts fit the constants to them. Outside our DFT code they also relax the atoms, and they correct VASP's stress for its cutoff."}, "notes": ["Our DFT code strained the relaxed crystal, in r²SCAN+rVV10."], "values": {"bulk_modulus_in_GPa": 274, "shear_modulus_in_GPa": 196, "Young's_modulus_in_GPa": 475}, "structure": {"cell": {"a": 4.132}, "sites": [["Cr", "4a", 0, 0, 0], ["N", "4b", 0.5, 0.5, 0.5]], "relaxed_in": "r²SCAN+rVV10", "starting_structure": "a measured one from the Crystallography Open Database"}, "notes_on_the_results": {"notes": ["Elastic constants in GPa (atoms relaxed under strains of about 1%, averaged over magnetic domains): C₁₁ = 627, C₁₂ = 97.1, C₄₄ = 160.", "A polycrystal, by Hill's mean: bulk modulus 274 GPa, shear modulus 196 GPa, Young's modulus 475 GPa, Poisson's ratio 0.21."]}, "run_times": {"this_calculation": ["Our DFT code, r²SCAN+rVV10 relaxation in a fixed cell for the elastic constants, 7 runs (8 atoms, 4,416 k-points, spin-polarised): from 50 s (1 step) to 2.9 min (3 steps) on 16 vCPUs (Intel Xeon), summing to 17 min."]}}